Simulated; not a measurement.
{"formula": "C14H13AgClN5O4", "space_group": "P2_1/m", "property": "Bader charges", "method": {"name": "r²SCAN+rVV10, with Bader's analysis of the density", "program": "our DFT code", "known_error": "In our tests on over 100 crystals, our DFT code's and VASP's mean charges of an element differed by 0.01 e in the median, and by about 0.3 e at most, in perchlorates, where our DFT code's match a calculation with all the electrons."}, "notes": ["Sites are numbered by element in the order of the structure's list, and are given only where an element's atoms differ by 0.05 e or more.", "A Bader charge is not an oxidation state: in a salt it's usually smaller, and in an alloy it also counts how the atoms share the space.", "Our own script averages the atoms' charges, and gives any maximum of the density on a bond between two like atoms of a non-metal or metalloid to those atoms.", "The remaining notes are on the crystal's structure and ground state.", "r²SCAN+rVV10 puts Cu's and Ag's filled d levels too high, so such a compound's gap is typically 0.6 to 1.1 eV too narrow, and can close."], "values": {"mean_charges_e": {"Ag": 0.62, "C": 0.31, "O": -1.05, "N": -1.11, "H": 0.11, "Cl": 3.27}, "charges_of_unlike_sites_e": {"C1": 0.06, "C2": 0.95, "C3": 0.69, "C4": 0.53, "C5": -0.02, "C6": 0.52, "C7": 0.0, "C8": -0.02, "N1": -1.33, "N2": -0.82, "N3": -1.3}, "mean_basin_volumes_Å3": {"Ag": 21.9, "C": 9.8, "O": 16.5, "N": 15.4, "H": 5.9, "Cl": 5.5}}, "structure": {"cell": {"a": 6.054, "b": 15.457, "c": 8.422, "beta": 98.04}, "sites": [["Ag", "2a", 0, 0, 0], ["C", "2e", 0.1281, 0.25, 0.4596], ["C", "2e", 0.8871, 0.25, 0.4407], ["C", "4f", 0.1735, 0.545, 0.3867], ["C", "4f", 0.3579, 0.09, 0.8417], ["C", "4f", 0.364, 0.5301, 0.3031], ["C", "4f", 0.3664, 0.558, 0.8033], ["C", "4f", 0.4532, 0.0517, 0.28], ["C", "4f", 0.4636, 0.6019, 0.2418], ["O", "2e", 0.6951, 0.25, 0.0111], ["O", "2e", 0.968, 0.25, 0.8347], ["O", "4f", 0.0343, 0.1735, 0.0811], ["N", "2e", 0.6946, 0.25, 0.4288], ["N", "4f", 0.0888, 0.0152, 0.4643], ["N", "4f", 0.2739, 0.0114, 0.8647], ["H", "2e", 0.1841, 0.25, 0.342], ["H", "4f", 0.1056, 0.6105, 0.3825], ["H", "4f", 0.192, 0.1921, 0.5249], ["H", "4f", 0.2801, 0.1441, 0.8936], ["H", "4f", 0.2933, 0.6202, 0.8236], ["H", "4f", 0.3826, 0.1095, 0.3247], ["H", "4f", 0.3992, 0.6663, 0.257], ["Cl", "2e", 0.9315, 0.25, 1.0016]], "relaxed_in": "r²SCAN+rVV10", "starting_structure": "a measured one from the Crystallography Open Database"}, "ground_state": {"method": "r²SCAN+rVV10", "program": "our DFT code", "energy_above_hull_meV_per_atom": 510, "magnetic_order": "none"}, "notes_on_the_results": {"notes": ["The remaining notes are on the crystal's structure and ground state.", "Its volume ends 5% smaller than in the measured structure from which it began. The calculation leaves out thermal and zero-point expansion."]}, "run_times": {"this_property": ["Our DFT code, r²SCAN+rVV10 single point with Bader charges (76 atoms, 48 k-points): 52 s on 16 vCPUs (AMD EPYC)."]}}